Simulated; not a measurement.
{"formula": "Ti4GaAl5", "space_group": "P4/m", "property": "relaxed structure and formation energy", "method": {"name": "r²SCAN", "program": "dft", "known_error": "On alloys and other crystals with few anions or none in our tests, it missed measured formation enthalpies by 0.05 eV per atom and volumes by 1.5% on average. Its competing phases and elements may have used one too. Put on one zero, their energies agreed within 0.13 meV per atom in nine of ten, but about one magnetic run in fifty ended in another state."}, "notes": ["A learned potential took the relaxation's first steps, and DFT finished it. No distortion of lower symmetry was looked for, except any that an order of spins or orbitals brings, so the crystal may be unstable against one.", "The hull is built from a list of measured and predicted phases of these elements, in the same method. Most of those were relaxed by a learned potential and then loosely by DFT, which in a few left the potential's cell as it was.", "In our tests the cohesive energies of 22 transition metals missed by 0.4 eV per atom on average, and a compound carries its elements' errors in proportion.", "The states at the Fermi level are averaged over about 0.1 eV.", "A label such as Al1 counts that element's sites, in the structure's order.", "The formation energy is relative to ω-Ti (lower in r²SCAN than its usual form), α-Ga and fcc Al.", "Our list of phases has no other structure of this formula, so none was compared."], "values": {"formation_energy_eV_per_atom": -0.469, "energy_above_hull_meV_per_atom": 12, "cohesive_energy_eV_per_atom": 4.42, "band_gap_eV": 0.0, "states_at_fermi_level_per_eV_per_atom": 0.57, "unenhanced_sommerfeld_coefficient_mJ_per_K2_per_mol_of_atoms": 1.35, "density_g_per_cm3": 4.18, "volume_Å3_per_atom": 15.75, "magnetic_order": "none", "dimensions_of_bonding": 3, "is_polar": false, "nearest_neighbours_Å": {"Ti–Al": 2.69, "Al–Al": 2.71, "Ga–Al": 2.78}, "neighbours": {"Ti": "7 Al at 2.69 to 2.86 Å, 2 Ga at 2.86 Å and 3 Ti (2 at 2.89 and 1 at 2.90 Å) [cuboctahedron]", "Ga": "4 Al at 2.78 Å and 8 Ti at 2.86 Å [cuboctahedron]", "Al1": "4 Ti at 2.69 Å and 8 Al at 2.86 Å [cuboctahedron]", "Al2": "5 Al (1 at 2.71, 2 at 2.86 and 2 at 2.89 Å), 6 Ti (2 at 2.75, 2 at 2.77 and 2 at 2.86 Å) and 1 Ga at 2.78 Å [cuboctahedron]"}, "shortest_distances_of_other_pairs_Å": {"Ga–Ga": 3.99}, "lowest_mixture_of_other_formulas": [{"formula": "TiAl2", "space_group": "I4_1/amd", "share_of_atoms": 0.75, "formation_energy_eV_per_atom": -0.471, "structure_is_from": "the Materials Project"}, {"formula": "Ti5Ga3", "space_group": "I4/mcm", "share_of_atoms": 0.2, "formation_energy_eV_per_atom": -0.507, "structure_is_from": "the Materials Project"}, {"formula": "TiGa", "space_group": "P4/mmm", "share_of_atoms": 0.05, "formation_energy_eV_per_atom": -0.527, "structure_is_from": "the Materials Project"}], "energy_above_that_mixture_meV_per_atom": 12}, "structure": {"cell": {"a": 6.281, "c": 3.994}, "sites": [["Ti", "4j", 0.1199, 0.3023, 0], ["Ga", "1b", 0, 0, 0.5], ["Al", "1c", 0.5, 0.5, 0], ["Al", "4k", 0.1907, 0.6008, 0.5]], "relaxed_in": "r²SCAN", "before_relaxation": {"source": "a calculated one from the Open Quantum Materials Database", "space_group": "P4/m", "cell": {"a": 6.302, "c": 4.006}, "sites": [["Ti", "4j", 0.12, 0.3025, 0], ["Ga", "1b", 0, 0, 0.5], ["Al", "1c", 0.5, 0.5, 0], ["Al", "4k", 0.1904, 0.6009, 0.5]]}}, "notes_on_the_results": {"notes": ["The relaxed crystal is itself among the listed phases, one from OQMD.", "No lower state came from starting with parallel or opposed spins."]}, "run_times": {"relaxation_and_ground_state": ["The learned potential PET-MAD, first guess at the structure, which DFT may not use (10 atoms): 9 s on 4 vCPUs (Intel Xeon).", "r²SCAN single point, 6 runs (10 atoms): from 5 s (192 k-points, light settings) to 15 s (576 k-points) on 4 vCPUs (AMD EPYC), summing to 65 s.", "r²SCAN single point, 5 runs (spin-polarised, light settings): from 6 s (20 atoms, 96 k-points) to 11 s (10 atoms, 192 k-points) on 16 vCPUs (AMD EPYC), summing to 42 s.", "r²SCAN relaxation (10 atoms, 250 k-points, 6 steps): 8 s on 16 vCPUs (AMD EPYC).", "r²SCAN single point with band energies (10 atoms, 300 k-points, bands at 188 k-points): 8 s on 16 vCPUs (AMD EPYC).", "Together these used 20 vCPU-minutes."]}}